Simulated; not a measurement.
{"formula": "C7H6FNO", "space_group": "P2_1/c", "property": "refractive index and optical absorption", "method": {"name": "r²SCAN+rVV10 by independent particles, moved to HSE06's gap, without excitons, local fields, phonons or spin–orbit coupling", "program": "dft", "known_error": "In our tests on three crystals of molecules or rare-gas atoms the refractive index was 6 to 9% too high, partly because their relaxed cells are denser than the measured ones."}, "notes": ["Local fields, which are strong in a molecule or a molecular ion, would lower the index most along its bonds, and can halve the birefringence, though they hardly changed a carbonate's.", "The onsets rest on HSE06's gap, which is too narrow in such crystals, and leave out excitons, which lower a real edge and so take back much of that error, or reverse it. In our two tests, that gap lay 0.3 and 0.4 eV above the measured edge of absorption.", "Coordinates of k are in the reciprocal axes of the conventional cell.", "The remaining notes are on the crystal's structure and ground state.", "In a crystal of molecules, the gap in r²SCAN+rVV10 was typically 35 to 45% narrower than by G₀W₀ in our tests."], "structure": {"cell": {"a": 8.508, "b": 7.655, "c": 9.477, "beta": 91.87}, "sites": [["C", "4e", 0.0941, 0.0742, 0.3443], ["C", "4e", 0.1264, 0.2086, 0.4385], ["C", "4e", 0.1754, 0.5813, 0.8626], ["C", "4e", 0.2343, 0.1931, 0.5502], ["C", "4e", 0.2836, 0.6032, 0.975], ["C", "4e", 0.3116, 0.0349, 0.569], ["C", "4e", 0.3712, 0.7291, 0.4857], ["H", "4e", 0.0078, 0.0905, 0.2589], ["H", "4e", 0.1546, 0.6879, 0.7894], ["H", "4e", 0.258, 0.1967, 0.1194], ["H", "4e", 0.3969, 0.0207, 0.6554], ["H", "4e", 0.4079, 0.7477, 0.7017], ["H", "4e", 0.4945, 0.5677, 0.6168], ["O", "4e", 0.3904, 0.6399, 0.3769], ["N", "4e", 0.4289, 0.6798, 0.6116], ["F", "4e", 0.0491, 0.1391, 0.921]], "relaxed_in": "r²SCAN+rVV10", "starting_structure": "a measured one from the Crystallography Open Database"}, "values": {"refractive_index_at_long_wavelengths": 1.74, "electronic_permittivity": 3.01, "refractive_index_at_589_nm": 1.78, "refractive_index_at_589_nm_by_polarisation": {"at 33° from a": 1.56, "along b": 1.87, "at 35° from c": 1.89}, "birefringence_at_long_wavelengths": 0.293, "birefringence_at_589_nm": 0.324, "abbe_number": 23, "onset_of_direct_absorption_at_1_per_μm_eV": 4.78, "onset_above_band_gap_eV": 0.07, "onset_of_direct_absorption_at_10_per_μm_eV": 4.9, "direct_absorption_at_589_nm_per_μm": 0, "efficiency_of_an_ideal_solar_cell_0.5_μm_thick_by_direct_absorption_percent": 0.0}, "ground_state": {"method": "r²SCAN+rVV10", "program": "dft", "energy_above_hull_meV_per_atom": 235, "magnetic_order": "none"}, "notes_on_the_results": {"notes": ["Every transition is moved up by 0.82 eV, which makes the least direct gap 4.78 eV, as in HSE06. The band gap in HSE06 is 4.72 eV, and without phonons nothing is absorbed between the two.", "The transition across r²SCAN+rVV10's least direct gap, at a point near k = (0.33, 0, −0.11), is weak: its Kane energy 2|p|²/m is 0.11 eV, as a mean over polarisations. The first transition at that point whose mean Kane energy is 1 eV or more lies 0.33 eV higher.", "Some polarisation reaches 1 per μm at 4.78 eV, and at 4.98 eV all of them do, a spread of 0.20 eV. The first polarisation lies along b and the last at 16° from c, 90° apart.", "Up to 12 eV, the mean ε₂, smoothed by 0.1 eV, has peaks of 5.2 at 5.5 eV and 2.2 at 8.0 eV.", "The remaining notes are on the crystal's structure and ground state.", "Its volume ends 5% smaller than in the measured structure from which it began. The calculation leaves out thermal and zero-point expansion."]}, "run_times": {"this_property": ["HSE06 single point with band energies (64 atoms, 8 k-points, bands at 6 k-points): 39 s on 16 vCPUs (Intel Xeon).", "r²SCAN+rVV10 single point with independent-particle optics (64 atoms, 36 k-points, 18-point k-mesh for the optics, 256 bands, k·p interpolation between the k-points): 50 s on 16 vCPUs (Intel Xeon).", "r²SCAN+rVV10 single point with independent-particle optics (64 atoms, 36 k-points, 1 k-point for the optics, 96 empty bands): 37 s on 16 vCPUs (Intel Xeon).", "Together these used 34 vCPU-minutes."]}}